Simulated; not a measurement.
{"formula": "Zn(HF)2(AsF6)2", "space_group": "P-1", "property": "orbital make-up of the electronic states", "method": {"name": "r²SCAN+rVV10, with Löwdin's projections of the states", "program": "our DFT code", "known_error": "In our tests on 61 crystals, our DFT code and VASP agreed within 0.05 eV on a centre and 1 point on a share nine times in ten, but another choice of orbitals often changes a share by 10 to 60% of itself, and typically moves a centre by 0.1 eV, or by 0.3 for an early metal's d and 0.7 for a metal's p."}, "notes": ["Our DFT code projects the states on free atoms' orbitals, made orthogonal by Löwdin's method, and our own script averages over energy, so counts and shares are approximate.", "A shell's centre is the mean energy of the middle 80% of its filled states, over all its element's atoms, and its marks are the means around their 10% and 90% points. Its count includes its share of the bonds, so a formally empty shell has one too.", "What a shell has below the lowest energy that is counted, as in the 2s bands of N, O and F, is left out, so its count can be short.", "In our tests against measurement (in arXiv:1505.05245 and arXiv:2007.11150), r²SCAN put the d states of Zn and Cd 1.6 to 3.2 eV too high.", "Energies are from the valence-band top, and states are counted down to −12 eV, or −17 for Zn 3d and As 4s. A shell may have gaps between its marks, so its centre is a mean and needn't be a level. Weight in a distant band can pull a mark far out, and the centre too.", "The shares of the highest filled and the lowest empty state are means over any states that are degenerate with them. Those within 0.3 eV can differ, since a flatter band nearby can outweigh that state.", "The rest of the states lies in shells that aren't named, such as most elements' outer s, or in no orbital, as between the atoms. Most metals' empty p shells aren't projected on, so their neighbours' counts and shares take in part of that weight.", "The remaining notes are on the crystal's structure and ground state.", "The gap of a halide in r²SCAN+rVV10 is typically 25 to 35% too narrow, by our tests."], "values": {"filled_shells": {"Zn 3d": {"electrons_per_atom": 10.0, "centre_eV": -2.46, "lower_mark_eV": -4.0, "upper_mark_eV": -0.5}, "As 4s": {"electrons_per_atom": 0.6, "centre_eV": -8.61, "lower_mark_eV": -8.8, "upper_mark_eV": -7.8}, "As 4p": {"electrons_per_atom": 0.9, "centre_eV": -4.66, "lower_mark_eV": -5.4, "upper_mark_eV": -2.8}, "H 1s": {"electrons_per_atom": 0.3, "centre_eV": -6.03, "lower_mark_eV": -7.0, "upper_mark_eV": -3.7}, "F 2p": {"electrons_per_atom": 5.6, "centre_eV": -2.0, "lower_mark_eV": -5.2, "upper_mark_eV": -0.3}}, "shares_within_0.3_eV_of_the_valence_band_top_percent": {"F 2p": 93, "Zn 3d": 6}, "shares_within_0.3_eV_of_the_conduction_band_bottom_percent": {"As 4s": 35, "F 2p": 29, "H 1s": 5, "As 4p": 1, "the rest": 30}, "shares_of_the_highest_filled_state_percent": {"F 2p": 90, "Zn 3d": 9}, "shares_of_the_lowest_empty_state_percent": {"As 4s": 35, "F 2p": 27, "H 1s": 6, "As 4p": 1, "the rest": 32}}, "structure": {"cell": {"a": 4.603, "b": 6.621, "c": 7.446, "alpha": 88.03, "beta": 86.88, "gamma": 77.85}, "sites": [["Zn", "1a", 0, 0, 0], ["As", "2i", 0.4049, 0.2722, 0.2766], ["H", "2i", 0.0256, 0.3546, 0.8371], ["F", "2i", 0.1562, 0.3052, 0.4541], ["F", "2i", 0.126, 0.211, 0.8317], ["F", "2i", 0.1394, 0.4253, 0.137], ["F", "2i", 0.2608, 0.0581, 0.2038], ["F", "2i", 0.355, 0.7734, 0.9266], ["F", "2i", 0.327, 0.8904, 0.6112], ["F", "2i", 0.4575, 0.5132, 0.6898]], "relaxed_in": "r²SCAN+rVV10", "starting_structure": "a guess, made by putting other elements into another crystal's structure, and relaxing or resizing it with learned potentials"}, "ground_state": {"method": "r²SCAN+rVV10", "program": "our DFT code", "energy_above_hull_meV_per_atom": 6, "magnetic_order": "none"}, "run_times": {"this_property": ["Our DFT code, r²SCAN+rVV10 single point with density of states (19 atoms, 96 k-points, 936-point k-mesh for the density of states): 66 s on 16 vCPUs (Intel Xeon)."]}}